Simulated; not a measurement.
{"film": "amorphous In–Ga oxide (In:Ga = 2:1)", "defect": "one added O", "series": "Added O atoms in amorphous In–Ga oxide (In:Ga = 2:1), from site to site", "method": "Plane-wave PAW DFT in our DFT code, at the one k-point (¼, ¼, ¼) and at the film's own fixed lattice. r²SCAN found the structures, with the middle of a smooth cutoff at 330 eV in the searches and then at 540 eV. HSE06, DD-PBE0 and HISS are single points at those structures, at 510 eV. DD-PBE0 has 1/ε∞ = 0.259 of exact exchange, by the film's calculated ε∞, and HISS is a double range-separated hybrid. An even number of electrons was relaxed without spin, and then tested for a lower magnetic state in r²SCAN, but in the hybrids only at a peroxide's saddles with a narrow gap. \"HSE06, relaxed\" is no single point, but has each structure converged again in HSE06. At each charge DFT relaxed starting structures about the site. Where a first round of those gave a form of the wanted sort, with an even number of electrons, a learned potential proposed more. The lowest form of that sort was taken, which needn't be the lowest in the cell. Where hops were searched, it then settled, step by step, into any lower minimum that it reaches with its charge kept, either over less than 0.2 eV or, if that minimum is no hop away, by a way no higher than its lowest hop. The film wasn't annealed about it. At −2 the added O is an oxide ion like the rest, and is taken to be the one that is left over when all O are matched to the perfect film's sites by the least movement. At 0 two O are bonded, as a peroxide. The first starts lay within about 3.5 Å of the chosen O, and were followed wherever they relaxed to. The charge −1, which has one hole within 4.2 Å of the added O, was searched from their forms. A single hole counts as trapped if two atoms have at least 0.45 of its spin in r²SCAN, by Hirshfeld's moments. r²SCAN tends to spread a hole, and to distort the film too little about it. It may find none where a hybrid would, and the hybrids' single points may bind one too weakly. That, or a missed form, would make the correlation energy U too low. So a hole was also relaxed in HSE06 directly, with the metals pushed back from one O near the defect, and the spin set there. It began from r²SCAN's lowest minimum, or from the form with no hole, and r²SCAN's starts may include its result. In \"HSE06, relaxed\", levels and comparisons between sites take the lower of the two forms, unless that hole went over 4.2 Å away. Where it's over 0.1 eV the lower, those comparisons leave out the other methods' values that involve this charge, as a film's means always do. They leave out those values in every method where HSE06's hole didn't stay at the defect, and r²SCAN's lies over 0.2 eV above one that spread or went elsewhere. A hop moves the defect by over 1.5 Å, or changes which anions are bonded to each other. It keeps its charge all the way, and in r²SCAN has a barrier back of at least 0.15 eV. Ways on which the charge leaves for a band weren't aimed at, and don't count. An oxide ion often moves by pushing on the next, so any O within 3 Å of it may make that move. But where the spare's own place moves no more than 1.5 Å, it's called a rearrangement, and isn't ranked among the ion's hops. A peroxide's paths were searched without spin, so a lower one on which its two holes part would be missed. A hop's barrier is r²SCAN's highest saddle over the start, with no zero-point energy or correction for images. Where it has several, those within 0.1 eV of that one were tested too, and some lower ones, as where its prefactor is large. So was every saddle at which a peroxide's bond is over 1.6 Å long, or shared with a third O, as the hybrids raise those. Its rate adds the waiting time over any of them that lengthens the wait by a quarter or more in some method. An untested one may still be the slowest. A rate is along that one way, and counts no time in any minimum but the start. A hop's end may fall further. A single hop may be undone, so these aren't the activation energies of diffusion. Climbing-image nudged elastic bands (NEBs) ran towards the likeliest neighbouring minima. A saddle was sought at each hump, and any that converged was relaxed down both sides, until saddles, or NEBs with no hump, joined the two ends, or a few rounds had run. The lowest hops found are given, with each sort of end in turn. Rates are from harmonic transition-state theory with quantum modes and no thermal expansion, times Skodje and Truhlar's tunnelling factor for a parabolic barrier. A prefactor is one saddle's rate divided by exp(−barrier/kT), so it includes the zero-point energy, which the barrier leaves out. Every method's rate has r²SCAN's prefactor, in which any other mode within 15 cm⁻¹ of zero counts as 15. The modes are the whole cell's, at the lower cutoff. Structures and charges are r²SCAN's. A way that was still unjoined after a few rounds of NEBs was dropped, unless those put it under every joined hop, in which case more were run. In, Ga and Zn count as bonded to O, F or N within 2.65, 2.35 and 2.5 Å, and to Cl within 0.35 more. Two anions are bonded within 2.1 Å, or 2.3 with Cl. A metal's count of O leaves out an added O₂. Its bond to O is broken or made if it passes that length by 0.15 Å on both sides.", "film's_making": "The film is modelled by 8 cubic, periodic and stoichiometric cells of 180 atoms, with no surface and no hydrogen of their own. A learned potential cooled each from a melt, at 10 K/ps from 1,900 to 700 K, at no pressure. r²SCAN relaxed the cells to zero pressure, though a cube keeps a shear stress of about 1 GPa, and aged them: it put a vacancy (neutral, and +2) or a proton at each O, or a hydride beside each metal atom, relaxed, undid that and relaxed again, and kept any form that was over 0.04 eV lower with no O–O or metal–metal bond. A wider search can still find lower ones. A sputtered or ALD film isn't made so, and its structure may differ.", "known_errors": "At 14 sites of seven such defects in two compositions, r²SCAN's search was repeated with about twice the starts and paths. Two, of F and Cl in an O's place, found lower starts and hadn't ended. Of the others' 14 lowest barriers, eight stayed within 0.05 eV, and six fell, by 3 to 23%, so a lower hop is often missed. Converged again in cells four times as large, in r²SCAN at the lower cutoff, 13 barriers moved by 0.06 eV (root mean square; 4% of their mean), and one of them by about 20%. Another, which moves 26 atoms, didn't converge there. At the same structures, 94 r²SCAN barriers, none of them O₂'s, differed in VASP by 0.05 eV (root mean square; 4% of their mean), and the oxide ion's by 9%. Against the RPA at the same structures, 131 barriers of F, Cl, N₂ and the oxide ion differed by 8% in r²SCAN, 4% in HSE06, 5% in DD-PBE0 and 14% in HISS (root mean squares, over their mean of 1.3 eV). But 31 of a peroxide were on average 5% under the RPA's in r²SCAN, and 28% over it in HSE06, 33% in DD-PBE0 and 55% in HISS. These defects' prefactors weren't tested, and nor was the harmonic approximation.", "lab_check": "We know of no measured barrier or rate that is surely this defect's, so these values are unchecked.", "cell": {"atoms": "In48 Ga24 O108", "side_Å": 13.28, "film's_density_g/cm³": 6.44}, "site": "cell 6, site 137, an O that was chosen at random, apart from its cell's others, though its defect then led to a lower form of the cell", "charges": [{"charge": "−2", "start": {"it_is": "an oxide ion", "its_anions": [{"atom": "O", "its_metals_(and_how_many_O_each_has)": "Ga at 1.96 Å (5 O), In at 2.12 Å (6 O), Ga at 2.14 Å (5 O), In at 2.23 Å (6 O)", "Bader_charge_e": -1.31}]}, "other_charges'_lowest_forms,_with_electrons_at_the_conduction_edge": {"0": {"away_Å": 5.4, "over_this_start,_with_that_move_but_no_barrier_eV": {"r²SCAN": 2.08, "HSE06": 2.41, "DD-PBE0": 3.1, "HISS": 3.32, "HSE06, relaxed": 2.46}}, "−1": {"away_Å": 0.3, "over_this_start,_with_that_move_but_no_barrier_eV": {"r²SCAN": 1.2, "HSE06": 1.53, "DD-PBE0": 1.87, "HISS": 1.94, "HSE06, relaxed": 1.56}}}, "search": "22 relaxations at neighbouring places, 23 NEBs and 21 saddles, some of which may be the same", "hops": [{"hop": "the spare oxide ion moves on", "the_spare's_place_moves,_whichever_O_takes_it,_by_Å": 4.71, "saddles_on_the_way": 2, "film's_change": {"furthest_move": "O by 2.12 Å", "move_over_0.5_Å": "9 O and 2 In", "bonds_broken": "8 In–O and 4 Ga–O", "bonds_made": "5 In–O and 1 Ga–O"}, "saddle": {"its_unstable_mode_moves_most": "O", "moving_O's_metals": "In at 2.03 Å (5 O), In at 2.08 Å (6 O), In at 2.14 Å (6 O)", "atoms_within_3.5_Å_of_the_moving_O_xyz": "O 0.00 0.00 0.00; In -1.66 1.15 -0.16; In 0.93 -1.85 -0.16; In 1.42 1.31 -0.92; O -0.02 2.52 0.40; O 2.61 -0.57 -0.15; O -0.04 -1.74 -2.16; Ga 0.33 0.99 2.67; O -0.39 -0.74 2.80; O -1.01 -2.92 0.37; O -1.90 1.44 -2.20; O 2.16 0.83 2.35; Ga 0.95 -0.67 -3.24; O -3.50 0.13 -0.04", "imaginary_wavenumber_cm⁻¹": 33}, "end": {"it_is": "an oxide ion", "its_anions": [{"atom": "O", "its_metals_(and_how_many_O_each_has)": "Ga at 1.88 Å (4 O), In at 2.02 Å (5 O), In at 2.10 Å (6 O)", "Bader_charge_e": -1.29}]}, "end_over_the_start_eV": {"r²SCAN": 0.8, "HSE06": 0.79, "DD-PBE0": 0.78, "HISS": 0.69, "HSE06, relaxed": 0.75}, "barrier_eV": {"r²SCAN": 1.04, "HSE06": 0.94, "DD-PBE0": 0.93, "HISS": 0.81}, "barrier's_range_across_methods": {"eV": 0.23, "percent_of_their_mean": 24}, "zero-point_change_eV": 0.03, "other_saddles_that_slow_it": [{"over_r²SCAN's_highest_eV": {"r²SCAN": -0.09, "HSE06": -0.05, "DD-PBE0": -0.04, "HISS": 0.04}, "imaginary_wavenumber_cm⁻¹": 106, "zero-point_change_eV": 0.01, "prefactor_THz": {"100 °C": 10.0, "250 °C": 12.0, "400 °C": 12.0}}], "rates": {"100 °C": {"prefactor_THz": 17.0, "log10_of_the_rate_per_second": {"r²SCAN": -0.8, "HSE06": 0.4, "DD-PBE0": 0.5, "HISS": 1.5}, "range_in_decades": 2.3}, "250 °C": {"prefactor_THz": 21.0, "log10_of_the_rate_per_second": {"r²SCAN": 3.3, "HSE06": 4.1, "DD-PBE0": 4.1, "HISS": 4.8}, "range_in_decades": 1.6}, "400 °C": {"prefactor_THz": 24.0, "log10_of_the_rate_per_second": {"r²SCAN": 5.5, "HSE06": 6.1, "DD-PBE0": 6.1, "HISS": 6.7}, "range_in_decades": 1.2}}, "notes": ["At the saddle, a run in relaxed HSE06 failed.", "Its rates count the other saddle given too, while the barrier and the prefactor beside them are those of r²SCAN's highest alone. A height over it is from single points at both saddles, as the search left them, with spin tested only at a narrow gap."]}, {"hop": "the spare oxide ion moves on", "the_spare's_place_moves,_whichever_O_takes_it,_by_Å": 5.29, "saddles_on_the_way": 4, "film's_change": {"furthest_move": "O by 2.50 Å", "move_over_0.5_Å": "6 O and 4 In", "bonds_broken": "8 In–O and 2 Ga–O", "bonds_made": "6 In–O"}, "saddle": {"its_unstable_mode_moves_most": "O", "moving_O's_metals": "Ga at 1.82 Å (4 O), In at 2.10 Å (6 O), In at 2.63 Å (6 O)", "atoms_within_3.5_Å_of_the_moving_O_xyz": "O 0.00 0.00 0.00; Ga 0.70 0.65 -1.55; In -1.19 -1.73 -0.03; Ga 2.34 0.46 0.76; O -1.29 -1.02 2.01; In -1.62 2.07 -0.01; O -0.47 1.96 -1.92; O 2.36 1.17 -0.97; O -1.59 -1.16 -2.22; O -0.37 2.50 1.62; O 1.40 -0.72 -2.63; O 1.68 0.70 2.49; O 0.38 -2.99 -1.00; O 2.98 -1.23 0.24; O -3.38 -0.55 0.52", "imaginary_wavenumber_cm⁻¹": 131}, "end": {"it_is": "an oxide ion", "its_anions": [{"atom": "O", "its_metals_(and_how_many_O_each_has)": "In at 2.14 Å (5 O), In at 2.15 Å (5 O), In at 2.29 Å (6 O)", "Bader_charge_e": -1.29}]}, "end_over_the_start_eV": {"r²SCAN": 0.48, "HSE06": 0.51, "DD-PBE0": 0.5, "HISS": 0.42, "HSE06, relaxed": 0.49}, "barrier_eV": {"r²SCAN": 1.36, "HSE06": 1.5, "DD-PBE0": 1.5, "HISS": 1.61, "HSE06, relaxed": 1.46}, "barrier's_range_across_methods": {"eV": 0.25, "percent_of_their_mean": 17}, "zero-point_change_eV": -0.05, "rates": {"100 °C": {"prefactor_THz": 310.0, "log10_of_the_rate_per_second": {"r²SCAN": -3.8, "HSE06": -5.7, "DD-PBE0": -5.8, "HISS": -7.2, "HSE06, relaxed": -5.3}, "range_in_decades": 3.4}, "250 °C": {"prefactor_THz": 290.0, "log10_of_the_rate_per_second": {"r²SCAN": 1.4, "HSE06": 0.0, "DD-PBE0": 0.0, "HISS": -1.0, "HSE06, relaxed": 0.4}, "range_in_decades": 2.4}, "400 °C": {"prefactor_THz": 290.0, "log10_of_the_rate_per_second": {"r²SCAN": 4.3, "HSE06": 3.3, "DD-PBE0": 3.2, "HISS": 2.4, "HSE06, relaxed": 3.5}, "range_in_decades": 1.9}}}], "barriers_of_the_other_hops_that_were_found,_in_r²SCAN_at_the_lower_cutoff_eV": [1.49, 1.72, 1.87]}, {"charge": "0", "start": {"it_is": "a peroxide ion", "bonds": ["O–O at 1.507 Å"], "its_anions": [{"atom": "O", "its_metals_(and_how_many_O_each_has)": "In at 2.12 Å (7 O), In at 2.32 Å (6 O), In at 2.47 Å (7 O)", "Bader_charge_e": -0.7}, {"atom": "O", "its_metals_(and_how_many_O_each_has)": "In at 2.16 Å (7 O), Ga at 2.26 Å (5 O), In at 2.33 Å (6 O)", "Bader_charge_e": -0.72}]}, "other_charges'_lowest_forms,_with_electrons_at_the_conduction_edge": {"−1": {"away_Å": 5.6, "over_this_start,_with_that_move_but_no_barrier_eV": {"r²SCAN": -0.88, "HSE06": -0.88, "DD-PBE0": -1.23, "HISS": -1.38, "HSE06, relaxed": -0.9}}, "−2": {"away_Å": 5.4, "over_this_start,_with_that_move_but_no_barrier_eV": {"r²SCAN": -2.08, "HSE06": -2.41, "DD-PBE0": -3.1, "HISS": -3.32, "HSE06, relaxed": -2.46}}}, "search": "45 relaxations at neighbouring places, 26 NEBs and 30 saddles, some of which may be the same", "hops": [{"hop": "the O–O bond passes to another pair of O", "saddles_on_the_way": 2, "film's_change": {"furthest_move": "O by 0.89 Å", "move_over_0.5_Å": "3 O and 2 In", "bonds_broken": "5 In–O", "bonds_made": "2 In–O"}, "saddle": {"its_unstable_mode_moves_most": "O", "bonds": ["O–O at 1.921 Å", "O–O at 1.984 Å"], "its_anions": [{"atom": "O", "its_metals_(and_how_many_O_each_has)": "In at 2.10 Å (7 O), In at 2.19 Å (6 O), In at 2.23 Å (6 O)", "Bader_charge_e": -0.97}, {"atom": "O", "its_metals_(and_how_many_O_each_has)": "Ga at 1.92 Å (5 O), In at 2.20 Å (6 O), In at 2.62 Å (6 O)", "Bader_charge_e": -1.05}, {"atom": "O", "its_metals_(and_how_many_O_each_has)": "Ga at 2.08 Å (5 O), In at 2.20 Å (6 O), In at 2.23 Å (6 O)", "Bader_charge_e": -0.75}], "moving_O's_metals": "Ga at 2.08 Å (5 O), In at 2.20 Å (6 O), In at 2.23 Å (6 O)", "atoms_within_3.5_Å_of_the_moving_O_xyz": "O 0.00 0.00 0.00; O 0.93 1.10 1.28; O -0.32 -1.61 -1.11; Ga 0.95 -1.82 0.30; In 1.72 1.14 -0.76; In -2.16 0.54 -0.09; O 2.45 -0.94 -0.49; O 0.44 -1.65 2.06; O -1.80 0.98 2.01; O 0.58 1.32 -2.59; In -0.09 0.12 3.00; In -0.27 -0.52 -3.02; In -0.23 2.84 1.38; O -1.75 2.63 -0.14; O -2.25 0.34 -2.28; O 0.93 3.18 -0.60; O -3.21 -1.24 -0.17", "imaginary_wavenumber_cm⁻¹": 279}, "end": {"it_is": "a peroxide ion", "bonds": ["O–O at 1.497 Å"], "its_anions": [{"atom": "O", "its_metals_(and_how_many_O_each_has)": "In at 2.16 Å (6 O), In at 2.27 Å (6 O), Ga at 2.29 Å (5 O)", "Bader_charge_e": -0.73}, {"atom": "O", "its_metals_(and_how_many_O_each_has)": "Ga at 1.96 Å (5 O), In at 2.29 Å (6 O)", "Bader_charge_e": -0.73}]}, "end_over_the_start_eV": {"r²SCAN": -0.03, "HSE06": -0.18, "DD-PBE0": -0.19, "HISS": -0.34, "HSE06, relaxed": -0.18}, "barrier_eV": {"r²SCAN": 0.64, "HSE06": 0.97, "DD-PBE0": 1.01, "HISS": 1.22, "HSE06, relaxed": 0.97}, "barrier's_range_across_methods": {"eV": 0.57, "percent_of_their_mean": 60}, "zero-point_change_eV": -0.02, "rates": {"100 °C": {"prefactor_THz": 11.0, "log10_of_the_rate_per_second": {"r²SCAN": 4.3, "HSE06": -0.1, "DD-PBE0": -0.6, "HISS": -3.4, "HSE06, relaxed": -0.1}, "range_in_decades": 7.8}, "250 °C": {"prefactor_THz": 10.0, "log10_of_the_rate_per_second": {"r²SCAN": 6.8, "HSE06": 3.6, "DD-PBE0": 3.3, "HISS": 1.3, "HSE06, relaxed": 3.6}, "range_in_decades": 5.5}, "400 °C": {"prefactor_THz": 9.8, "log10_of_the_rate_per_second": {"r²SCAN": 8.2, "HSE06": 5.7, "DD-PBE0": 5.5, "HISS": 3.9, "HSE06, relaxed": 5.7}, "range_in_decades": 4.3}}}], "barriers_of_the_other_hops_that_were_found,_in_r²SCAN_at_the_lower_cutoff_eV": [1.08, 1.15, 1.35, 1.37, 1.47, 1.86, 2.02], "notes": ["While its hops were searched, it settled 0.06 eV under the first search's lowest form, in r²SCAN, and they start from there.", "r²SCAN's search also met a minimum 0.82 eV under the start, with the defect 5.9 Å away and 5 of the atoms moved by over 0.5 Å.", "In r²SCAN, HSE06, DD-PBE0, HISS and relaxed HSE06, another charge's lowest form lies under the top of every hop that was found, so it may sooner change its charge in a film that has free electrons. Doing so in place may take more."]}], "note_on_the_runs": "A run of rough relaxations has up to four, with the time of all and the steps of the longest.", "run_times": ["rough r²SCAN relaxations of a search, in our DFT code, 45 runs (181 atoms): 368 to 2,192 s each on 4 vCPUs (AMD EPYC, AMD EPYC 9755, Intel Xeon).", "rough r²SCAN bands, with their saddles and descents, in our DFT code, 102 runs (181 atoms): 208 to 9,245 s each on 4 vCPUs (AMD EPYC, AMD EPYC 9755, Intel Xeon).", "r²SCAN saddle search and single point, in our DFT code, 3 runs (181 atoms): 243 to 785 s each on 8 vCPUs (AMD EPYC).", "single points in HSE06, DD-PBE0, HISS, with the search for lower states, in our DFT code, 6 runs (181 atoms): 40 to 53 s each on one H100.", "r²SCAN relaxation and single point, in our DFT code, 3 runs (181 atoms): 195 to 214 s each on 8 vCPUs (AMD EPYC).", "HSE06 relaxation and single point, in our DFT code, 3 runs (181 atoms): 22 to 23 s each on one H100.", "the whole cell's rough r²SCAN force constants, by finite differences, in our DFT code, 6 runs (181 atoms): 207 to 235 s each on one H100.", "HSE06 saddle search and single point, in our DFT code, 2 runs (181 atoms): 33 to 42 s each on one H100.", "single points in r²SCAN, HSE06, DD-PBE0, HISS, with the search for lower states, in our DFT code, 2 runs (181 atoms): 45 to 70 s each on one H100."]}